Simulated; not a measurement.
{"formula": "Nb2MnIr5", "space_group": "Amm2", "property": "orbital make-up of the electronic states", "method": {"name": "r²SCAN, with Löwdin's projections of the states", "program": "our DFT code", "known_error": "In our tests on 61 crystals, our DFT code and VASP agreed within 0.05 eV on a centre and 1 point on a share nine times in ten, but another choice of orbitals often changes a share by 10 to 60% of itself, and typically moves a centre by 0.1 eV, or by 0.3 for an early metal's d and 0.7 for a metal's p."}, "notes": ["Our DFT code projects the states on free atoms' orbitals, made orthogonal by Löwdin's method, and our own script averages over energy, so counts and shares are approximate.", "A shell's centre is the mean energy of the middle 80% of its filled states, over all its element's atoms, and its marks are the means around their 10% and 90% points. Its count includes its share of the bonds, so a formally empty shell has one too.", "Energies are from the Fermi level, and states are counted down to −12 eV, or −17 for Nb 4d. A shell may have gaps between its marks, so its centre is a mean and needn't be a level. Weight in a distant band can pull a mark far out, and the centre too.", "Densities of states are of both spins, and are converged to about 5%, except beside narrow peaks and in dips. Those at the Fermi level are averaged over about 0.1 eV, so beside a steep edge they take in its tail.", "The rest of the states lies in shells that aren't named, such as most elements' outer s, or in no orbital, as between the atoms. Most metals' empty p shells aren't projected on, so their neighbours' counts and shares take in part of that weight.", "These states are calculated without spin–orbit coupling, which would split Ir 5d.", "The remaining notes are on the crystal's structure and ground state.", "r²SCAN can give a metal moments that are too large, or that the real one lacks, and can choose the wrong order."], "structure": {"cell": {"a": 4.456, "b": 5.581, "c": 9.536}, "sites": [["Nb", "2a", 0, 0, 0], ["Nb", "2b", 0.5, 0, 0.3291], ["Mn", "2a", 0, 0, 0.5119], ["Ir", "2b", 0.5, 0, 0.8282], ["Ir", "4d", 0, 0.2451, 0.7517], ["Ir", "4e", 0.5, 0.2441, 0.5793]], "relaxed_in": "r²SCAN", "starting_structure": "a calculated one from the Open Quantum Materials Database"}, "values": {"filled_shells": {"Nb 4d": {"electrons_per_atom": 4.2, "centre_eV": -3.38, "lower_mark_eV": -6.3, "upper_mark_eV": -0.9}, "Mn 3d": {"electrons_per_atom": 5.6, "centre_eV": -3.07, "lower_mark_eV": -5.2, "upper_mark_eV": -1.1}, "Ir 5d": {"electrons_per_atom": 7.9, "centre_eV": -3.57, "lower_mark_eV": -6.0, "upper_mark_eV": -1.2}}, "states_at_the_fermi_level_per_eV_per_atom": 0.37, "mean_states_per_eV_per_atom_in_ranges_from_the_fermi_level": {"−1.5 to 0 eV": 0.77, "−0.3 to 0 eV": 0.4, "0 to 0.3 eV": 0.42, "0 to 1.5 eV": 0.68}, "shares_at_the_fermi_level_percent": {"Ir 5d": 52, "Nb 4d": 20, "Mn 3d": 15, "the rest": 13}, "states_at_the_fermi_level_per_eV_per_atom_of_its_element": {"Nb 4d": 0.29, "Mn 3d": 0.46, "Ir 5d": 0.31}}, "ground_state": {"method": "r²SCAN", "program": "our DFT code", "energy_above_hull_meV_per_atom": 7, "magnetic_order": "antiferromagnetic"}, "notes_on_the_results": {"notes": ["Within 1.5 eV of the Fermi level the density of states, per eV and atom and averaged over about 0.1 eV, is highest (1.09) at −1.35 eV. Within 1.5 eV of the Fermi level it is lowest (0.37) at the Fermi level."]}, "run_times": {"this_property": ["Our DFT code, r²SCAN single point with density of states (16 atoms, 8×8×8 k-mesh, 14×14×14 k-mesh for the density of states, spin-polarised): 5.2 min on 16 vCPUs (AMD EPYC)."]}}